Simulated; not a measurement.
{"formula": "SrAu3Ge2", "space_group": "C2/m", "property": "plasma frequency and Fermi velocity", "method": {"name": "r²SCAN", "program": "The DFT code and BoltzTraP2 26.3.1", "known_error": "In our tests on 28 metals, its plasma frequencies missed the measured ones by 13% in the median and were mostly too high, most of all in the magnets Fe and FeSn, at 1.7 and 2.6 times the measured."}, "notes": ["BoltzTraP2 interpolated the bands from 5126 irreducible k-points. The sums over the Fermi surface are at 300 K, without spin–orbit coupling. The plasma frequency is Drude's, unscreened. All electrons are taken to have one mean free path λ, which isn't calculated. Correlations that make electrons heavier are left out."], "values": {"plasma_frequency_eV": 4.22, "rms_fermi_velocity_1e5_m_per_s": 6.35, "resistivity_times_mean_free_path_1e-16_ohm_m2": 18.5, "lowest_plasma_frequency_eV": 3.23, "highest_plasma_frequency_eV": 5.46, "resistivity_times_mean_free_path_along_best_axis_1e-16_ohm_m2": 11.9, "resistivity_times_mean_free_path_along_worst_axis_1e-16_ohm_m2": 28.0}, "structure": {"cell": {"a": 16.701, "b": 4.47, "c": 7.543, "beta": 114.36}, "sites": [["Sr", "4i", 0.1521, 0, 0.0759], ["Au", "4i", 0.0444, 0, 0.3616], ["Au", "4i", 0.3184, 0, 0.5905], ["Au", "4i", 0.3803, 0, 0.2749], ["Ge", "4i", 0.1887, 0, 0.677], ["Ge", "4i", 0.489, 0, 0.8231]], "relaxed_in": "r²SCAN", "starting_structure": "a calculated one from the Alexandria database"}, "ground_state": {"method": "r²SCAN", "program": "dft", "energy_above_hull_meV_per_atom": 63, "magnetic_order": "none"}, "notes_on_the_results": {"notes": ["The plasma frequency is 5.46 eV along b, 3.62 at 13° from a and 3.23 at 13° from the normal to the ab plane, with a root mean square of 4.22. On their own k-mesh, these sums have 0.36 states per eV and atom at the Fermi level.", "The resistivity times λ is 11.9 × 10⁻¹⁶ Ω m² along b, 23.6 at 9° from a and 28.0 at 9° from the normal to the ab plane, with a harmonic mean of 18.5."]}, "run_times": {"this_property": ["r²SCAN single point with band energies, 14 runs (12 atoms, 200 k-points): from 15 s (bands at 85 k-points) to 1.8 min (bands at 320 k-points) on 16 vCPUs, summing to 12 min.", "BoltzTraP2, band interpolation and Boltzmann transport, 4 runs (12 atoms, 6 bands): from 4 s (85 irreducible k-points) to 13 s (1,690 irreducible k-points) on 4 vCPUs (AMD EPYC), summing to 26 s.", "BoltzTraP2, band interpolation and Boltzmann transport (12 atoms, 6 bands, 5,126 irreducible k-points): 57 s on 32 vCPUs (Intel Xeon).", "Together these used 3.8 vCPU-hours."]}}